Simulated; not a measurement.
{"formula": "VFe4Al3", "space_group": "P4/mmm", "property": "orbital make-up of the electronic states", "method": {"name": "r²SCAN, with Löwdin's projections of the states", "program": "our DFT code", "known_error": "In our tests on 61 crystals, our DFT code and VASP agreed within 0.05 eV on a centre and 1 point on a share nine times in ten, but another choice of orbitals often changes a share by 10 to 60% of itself, and typically moves a centre by 0.1 eV, or by 0.3 for an early metal's d and 0.7 for a metal's p."}, "notes": ["Our DFT code projects the states on free atoms' orbitals, made orthogonal by Löwdin's method, and our own script averages over energy, so counts and shares are approximate.", "A shell's centre is the mean energy of the middle 80% of its filled states, over all its element's atoms, and its marks are the means around their 10% and 90% points. Its count includes its share of the bonds, so a formally empty shell has one too.", "Energies are from the Fermi level, and states are counted down to −12 eV, or −17 for V 3d and Al 3p. A shell may have gaps between its marks, so its centre is a mean and needn't be a level. Weight in a distant band can pull a mark far out, and the centre too.", "Densities of states are of both spins, and are converged to about 5%, except beside narrow peaks and in dips. Those at the Fermi level are averaged over about 0.1 eV, so beside a steep edge they take in its tail.", "The rest of the states lies in shells that aren't named, such as most elements' outer s, or in no orbital, as between the atoms. Most metals' empty p shells aren't projected on, so their neighbours' counts and shares take in part of that weight.", "The remaining notes are on the crystal's structure and ground state.", "r²SCAN puts the magnetic metals Cr, Fe and Co too low in energy beside many of their compounds, so one that has been made can seem unstable, most of all where that element is among its competing phases.", "r²SCAN can give a metal moments that are too large, or that the real one lacks, and can choose the wrong order."], "caution": "The crystal's structure or ground state is in some doubt; see the notes after the results.", "structure": {"cell": {"a": 2.846, "c": 11.782}, "sites": [["V", "1a", 0, 0, 0], ["Fe", "2h", 0.5, 0.5, 0.1152], ["Fe", "2h", 0.5, 0.5, 0.3708], ["Al", "1b", 0, 0, 0.5], ["Al", "2g", 0, 0, 0.241]], "relaxed_in": "r²SCAN", "starting_structure": "a calculated one from the Alexandria database"}, "values": {"filled_shells": {"V 3d": {"electrons_per_atom": 3.9, "centre_eV": -2.77, "lower_mark_eV": -4.3, "upper_mark_eV": -1.3}, "Fe 3d": {"electrons_per_atom": 7.0, "centre_eV": -2.18, "lower_mark_eV": -4.1, "upper_mark_eV": -0.7}, "Al 3p": {"electrons_per_atom": 2.4, "centre_eV": -4.06, "lower_mark_eV": -7.8, "upper_mark_eV": -1.3}}, "states_at_the_fermi_level_per_eV_per_atom": 0.43, "mean_states_per_eV_per_atom_in_ranges_from_the_fermi_level": {"−1.5 to 0 eV": 0.95, "−0.3 to 0 eV": 0.48, "0 to 0.3 eV": 0.44, "0 to 1.5 eV": 0.86}, "shares_at_the_fermi_level_percent": {"Fe 3d": 76, "Al 3p": 9, "V 3d": 5, "the rest": 9}, "states_at_the_fermi_level_per_eV_per_atom_of_its_element": {"V 3d": 0.18, "Fe 3d": 0.65, "Al 3p": 0.1}}, "ground_state": {"method": "r²SCAN", "program": "our DFT code", "energy_above_hull_meV_per_atom": 73, "magnetic_order": "antiferromagnetic"}, "notes_on_the_results": {"notes": ["Within 1.5 eV of the Fermi level the density of states, per eV and atom and averaged over about 0.1 eV, is highest (1.59) at −0.90 eV. Within 1.5 eV of the Fermi level it is lowest (0.41) at +0.10 eV.", "The remaining notes are on the crystal's structure and ground state.", "In its magnetic order, a distortion strains the crystal by up to 0.9%, which is averaged out in the structure that is given."]}, "run_times": {"this_property": ["Our DFT code, r²SCAN single point with density of states (16 atoms, 637 k-points, 3,312-point k-mesh for the density of states, spin-polarised): 2.9 min on 16 vCPUs (AMD EPYC)."]}}